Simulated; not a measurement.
{"formula": "LiYBr4", "space_group": "P2/m", "property": "effective masses", "method": {"name": "r²SCAN+rVV10 without spin–orbit coupling or phonons, as the bare bands' conductivity masses, averaged over each edge's carriers at 300 K", "program": "The DFT code and BoltzTraP2 26.3.1", "known_error": "In our tests against HSE06 with spin–orbit coupling, r²SCAN's mean masses were 8% off for the electrons of 12 semiconductors and 13% off for the holes of nine, which were mostly too light."}, "notes": ["The layers lie in the ab plane.", "A carrier's mass is the harmonic mean over directions.", "The distance to the next band is the least at one k-point, among the states within 0.1 eV of the edge.", "The remaining notes are on the crystal's structure and ground state.", "The gap of a halide in r²SCAN+rVV10 is typically 25 to 35% too narrow, by our tests."], "structure": {"cell": {"a": 6.85, "b": 4.059, "c": 6.648, "beta": 109.03}, "sites": [["Li", "1a", 0, 0, 0], ["Y", "1e", 0.5, 0.5, 0], ["Br", "2m", 0.255, 0, 0.7447], ["Br", "2n", 0.2371, 0.5, 0.2353]], "relaxed_in": "r²SCAN+rVV10", "starting_structure": "a calculated one from the Alexandria database"}, "values": {"electron_mass_mₑ": 1.0, "electron_masses_by_direction_mₑ": {"along b": 0.46, "at 2° from [101]": 1.4, "along [10−1]": 20}, "electron_mass_within_layers_mₑ": 0.82, "electron_density_of_states_mass_mₑ": 2.0, "effective_density_of_conduction_states_at_300_K_per_cm3": 6.8e+19, "conduction_bottom_at": "Γ", "distance_to_the_next_conduction_band_eV": 1.4, "hole_mass_mₑ": 1.7, "hole_masses_by_direction_mₑ": {"at 10° from [101]": 0.72, "at 8° from [10−1]": 2.7, "along b": 25}, "hole_mass_within_layers_mₑ": 3.2, "hole_density_of_states_mass_mₑ": 3.6, "effective_density_of_valence_states_at_300_K_per_cm3": 1.7e+20, "valence_top_at": "Γ", "distance_to_the_next_valence_band_eV": 0.17}, "ground_state": {"method": "r²SCAN+rVV10", "program": "dft", "energy_above_hull_meV_per_atom": 15, "magnetic_order": "none"}, "run_times": {"this_property": ["r²SCAN+rVV10 single point with band energies (6 atoms, 54 k-points, bands at 96 k-points): 7 s on 4 vCPUs (AMD EPYC).", "r²SCAN+rVV10 single point with band energies, 4 runs (6 atoms, 54 k-points): from 4 s (bands at 259 k-points) to 9 s (bands at 320 k-points) on 16 vCPUs, summing to 29 s.", "BoltzTraP2, band interpolation and Boltzmann transport (6 atoms, 6 bands, 611 irreducible k-points): 13 s on 4 vCPUs (AMD EPYC).", "Together these used 9.1 vCPU-minutes."]}}